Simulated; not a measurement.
{"formula": "HgS", "space_group": "P3_221", "property": "point defect", "of": {"defect": "Li on Hg's site"}, "method": {"name": "DD-RSH-CAM supercell at one k-point, with the atoms relaxed from where r²SCAN+rVV10 left them after a search in PBEsol, and corrected for its size, with r²SCAN+rVV10's changes of energy in a larger supercell of 144 atoms", "program": "VASP 6.6.1, with our DFT code for the band gap and the permittivities, and pydefect 0.10.1 for the correction", "known_error": "Four deep acceptors' levels were 0.4 to 1.2 eV deeper than measured; those tests had no larger supercell and no relaxation in the hybrid."}, "notes": ["Charges from +3 to −1 were calculated, in a supercell of 54 atoms whose images lie 12.0 Å apart. There, at one mean-value k-point, away from Γ, VASP relaxed 20 defect structures with PBEsol, and then, with r²SCAN+rVV10, the best at each charge that the defect held. A relaxation stops, often at its first step in the second functional, once it is predicted to gain under 4 meV more in the first or 8 meV in the second, and that gain is counted. One that runs out of steps may have up to 50 meV left. The size correction (after Kumagai and Oba) uses a static permittivity of 15 to 21 by axis.", "The remaining notes are on the crystal's structure and ground state.", "The gap in r²SCAN+rVV10 is typically 20 to 30% too narrow, by our tests."], "caution": "Some of these results are doubtful; see the notes after them.", "values": {"host_band_gap_eV": 2.36, "stable_charges": null, "transition_levels": [{"charges": "0/-1", "above_valence_band_eV": 1.23, "below_conduction_band_eV": 1.13}]}, "structure": {"cell": {"a": 4.161, "c": 9.534}, "sites": [["Hg", "3a", 0.2768, 0, "2/3"], ["S", "3b", 0.5076, 0, "1/6"]], "relaxed_in": "r²SCAN+rVV10", "starting_structure": "a measured one from the Crystallography Open Database"}, "ground_state": {"method": "r²SCAN+rVV10", "program": "our DFT code", "energy_above_hull_meV_per_atom": 0, "magnetic_order": "none"}, "notes_on_the_results": {"notes": ["VASP then relaxed the perfect cell and six of the defect's structures in DD-RSH-CAM, on the same lattice but without dispersion forces. The perfect cell's atoms moved by up to 0.01 Å, which gained 0.01 eV, and the defect's structures were given the same moves beforehand. The valence-band top is the perfect cell's highest level, moved by r²SCAN's step from its k-point to the true top. The gap of 2.36 eV is DD-RSH-CAM's by our DFT code on r²SCAN's structure, less the 0.02 eV by which relaxing narrowed it at the cell's k-point. These values leave out spin–orbit coupling, which narrows the ground state's gap by 0.02 eV. DD-RSH-CAM's share of exact exchange falls from 100% at short range to 13% at long range, which is the inverse of the crystal's electronic permittivity, and is half way between at 0.4 Å.", "A charge of +3 isn't counted, since its last carriers may belong to the host, and stay near the defect only in so small a cell. But it may be a real state of the defect.", "With r²SCAN+rVV10, VASP also relaxed the states that are stable or nearly so in a larger supercell, of 144 atoms whose images lie 15.7 Å apart, and corrected them likewise. That changed their energies by +0.36 eV at +1, −0.83 eV at 0 and −0.01 eV at −1. DD-RSH-CAM wasn't run in that cell, and its energies at those charges are given the same changes.", "As the Fermi level rises through the gap, the defect's charge seems to go from +3 to 0, then −1. (+3/0) isn't settled, and came out 0.69 eV above the valence-band top and 1.67 eV below the conduction-band bottom. It takes more than one electron at once (negative U), and there the charge +2 lies 0.53 eV higher and +1 lies 0.42 eV higher. (0/−1) lies 1.23 eV above the valence-band top and 1.13 eV below the conduction-band bottom.", "Counting from the valence-band top, the study from r²SCAN+rVV10's energies, in HSE06's gap of 2.2 eV, has (+1/0) at 0.40 eV; (0/−1) at 0.41 eV. That puts (+1/0) 1.81 eV and (0/−1) 1.80 eV below HSE06's conduction-band bottom.", "At a charge of −1, it has 4 S at 2.46 to 2.74 Å, where Hg had 2 S at 2.39 Å, and lies 0.4 Å off the site. At a charge of 0, with one unpaired electron and 68% of the atoms' spin on one S, it has 4 S at 2.41 to 2.70 Å, where Hg had 2 S at 2.39 Å, and lies 0.5 Å off the site. At a charge of +3, it has 4 S at 2.34 to 2.62 Å, where Hg had 2 S at 2.39 Å, and lies 1.1 Å off the site, and one S atom has moved 1.6 Å towards the defect's site.", "At a charge of +1 it can rearrange, but the best such structure that was found misses being stable by 0.42 eV where it comes nearest: it has 4 S at 2.42 to 2.81 Å, where Hg had 2 S at 2.39 Å, and lies 0.8 Å off the site, and 2 S atoms have moved 0.9 Å towards the defect's site.", "The defect's own relaxation in DD-RSH-CAM gained 1.72 eV at +3, 0.23 eV at +2, 0.05 eV at +1, 0.04 eV at 0 and 0.02 eV at −1.", "At a charge of −1 the defect can capture a hole from the valence-band top, which frees 1.23 eV. Its luminescence isn't settled, since a carrier has a wide orbital, which in so small a cell gains too much by exchange with itself, so these numbers are only for information. The atoms then move, by 5.6 amu^½ Å in mass-weighted distance, and give 0.22 eV to phonons, so the emission peaks at 1.01 eV. Of that relaxation, 0.09 eV is the correction for the cell's size, mostly for the ions' polarisation beyond it. The motion and its forces are only those within the cell. By the forces that set off that motion, the phonons' mean energy is 10 meV, and so the Huang–Rhys factor is 21. That makes the band 0.11 eV wide at half its height in the cold, and 0.25 eV at 300 K. The two states' parabolas cross 1.2 eV up, which is the classical barrier to capture without light. Any error in DD-RSH-CAM's gap passes into these energies.", "Places off the site weren't searched at a charge of −1, and so small an ion may lie lower at one. This Li has no valence electron left to give once the defect's charge is −1, so at +3 the further holes are on the host's atoms, some of which may have formed a new bond. At a charge of 0 the larger supercell changed the energy by far more than is usual, so the two cells may have relaxed to different structures, and the energies and levels there are less sure. Only the nearest neighbours are listed, so longer bonds may be left out."]}, "run_times": {"this_property": ["Our DFT code, r²SCAN DFPT permittivity and Born charges with their ground state (6 atoms, 144 k-points, further k-points of its own for the field's response): 35 s on 4 vCPUs (Intel Xeon).", "Our DFT code, RPA@r²SCAN dielectric matrix at one q-point with its ground state (6 atoms, 4 k-points, 1,283 empty bands, 150 eV screening cutoff): 8 s on 16 vCPUs (AMD EPYC).", "Our DFT code, DD-RSH-CAM single point (6 atoms, 72 k-points): 22 s on 16 vCPUs (AMD EPYC).", "Our DFT code, DD-RSH-CAM's screened stand-in single point with band energies (6 atoms, 72 k-points, bands at 2 k-points): 36 s on 16 vCPUs (Intel Xeon).", "Our DFT code, r²SCAN single point, 2 runs (6 atoms): 6 s (72 k-points) and 11 s (300 k-points) on 4 vCPUs (AMD EPYC).", "Our DFT code, r²SCAN single point with band energies, 4 runs (6 atoms): from 6 s (72 k-points, bands at 12 k-points) to 11 s (72 k-points, bands at 69 k-points) on 4 vCPUs (AMD EPYC), summing to 30 s.", "Our DFT code, HSE06 single point with band energies (6 atoms, 72 k-points, bands at 2 k-points): 20 s on 16 vCPUs (AMD EPYC).", "Our DFT code, r²SCAN DFPT Γ-point phonons, permittivity and Born charges with their ground state (6 atoms, 144 k-points, further k-points of its own for the field's response): 19 s on 16 vCPUs (AMD EPYC).", "pydefect, finite-size charge corrections, 36 runs: 2 to 7 s each on 4 vCPUs, summing to 83 s.", "Its runs, timed or not, include those on the perfect crystal, and the semilocal search for the defect's structures."]}}